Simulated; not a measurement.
{"formula": "Au12Ge", "space_group": "Im-3", "property": "plasma frequency and Fermi velocity", "method": {"name": "r²SCAN", "program": "The DFT code and BoltzTraP2 26.3.1", "known_error": "In our tests on 28 metals, its plasma frequencies missed the measured ones by 13% in the median and were mostly too high, most of all in the magnets Fe and FeSn, at 1.7 and 2.6 times the measured."}, "notes": ["BoltzTraP2 interpolated the bands from 924 irreducible k-points. The sums over the Fermi surface are at 300 K, without spin–orbit coupling. The plasma frequency is Drude's, unscreened. All electrons are taken to have one mean free path λ, which isn't calculated. Correlations that make electrons heavier are left out."], "values": {"plasma_frequency_eV": 5.07, "rms_fermi_velocity_1e5_m_per_s": 7.08, "resistivity_times_mean_free_path_1e-16_ohm_m2": 14.3}, "structure": {"cell": {"a": 7.749}, "sites": [["Au", "24g", 0, 0.1839, 0.3134], ["Ge", "2a", 0, 0, 0]], "relaxed_in": "r²SCAN", "starting_structure": "a calculated one from the Alexandria database"}, "ground_state": {"method": "r²SCAN", "program": "dft", "energy_above_hull_meV_per_atom": 81, "magnetic_order": "none"}, "notes_on_the_results": {"notes": ["On their own k-mesh, these sums have 0.35 states per eV and atom at the Fermi level."]}, "run_times": {"this_property": ["r²SCAN single point with band energies (13 atoms, 6×6×6 k-mesh, bands at 24 k-points): 29 s on 4 vCPUs (Intel Xeon).", "r²SCAN single point with band energies, 9 runs (13 atoms, 6×6×6 k-mesh): from 11 s (bands at 57 k-points) to 50 s (bands at 320 k-points) on 16 vCPUs, summing to 4.6 min.", "BoltzTraP2, band interpolation and Boltzmann transport, 5 runs (13 atoms, 8 bands): from 10 s (24 irreducible k-points) to 22 s (924 irreducible k-points) on 4 vCPUs (AMD EPYC), summing to 67 s.", "Together these used 80 vCPU-minutes."]}}